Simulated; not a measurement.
{"formula": "LaHO", "space_group": "P4/nmm", "property": "effective masses", "method": {"name": "r²SCAN without spin–orbit coupling or phonons, as the bare bands' conductivity masses, averaged over each edge's carriers at 300 K", "program": "The DFT code and BoltzTraP2 26.3.1", "known_error": "In our tests against HSE06 with spin–orbit coupling, r²SCAN's mean masses were 8% off for the electrons of 12 semiconductors and 13% off for the holes of nine, which were mostly too light."}, "notes": ["A carrier's mass is the harmonic mean over directions.", "The distance to the next band is the least at one k-point, among the states within 0.1 eV of the edge.", "The remaining notes are on the crystal's structure and ground state.", "The gap in r²SCAN is typically 20 to 30% too narrow, by our tests."], "structure": {"origin_choice": 2, "cell": {"a": 8.074, "c": 5.713}, "sites": [["La", "2a", 0.75, 0.25, 0], ["La", "2c", 0.25, 0.25, 0.0581], ["La", "4e", 0, 0, 0.5], ["O", "8i", 0.25, 0.5139, 0.2588], ["H", "8i", 0.25, 0.0189, 0.7572]], "relaxed_in": "r²SCAN", "starting_structure": "a calculated one from the Materials Project"}, "values": {"electron_mass_mₑ": 0.69, "electron_masses_by_direction_mₑ": {"in the ab plane": 0.65, "along c": 0.8}, "electron_density_of_states_mass_mₑ": 0.68, "effective_density_of_conduction_states_at_300_K_per_cm3": 1.4e+19, "conduction_bottom_at": "Γ", "distance_to_the_next_conduction_band_eV": 0.2, "hole_mass_mₑ": 1.1, "hole_masses_by_direction_mₑ": {"in the ab plane": 1.3, "along c": 0.81}, "hole_density_of_states_mass_mₑ": 1.0, "effective_density_of_valence_states_at_300_K_per_cm3": 2.7e+19, "valence_top_at": "Z", "distance_to_the_next_valence_band_eV": 0.35}, "ground_state": {"method": "r²SCAN", "program": "dft", "energy_above_hull_meV_per_atom": 0, "magnetic_order": "none"}, "run_times": {"this_property": ["r²SCAN single point with band energies, 5 runs (24 atoms, 24 k-points): from 7 s (bands at 26 k-points) to 39 s (bands at 320 k-points) on 16 vCPUs (AMD EPYC), summing to 1.8 min.", "BoltzTraP2, band interpolation and Boltzmann transport (24 atoms, 4 bands, 193 irreducible k-points): 3 s on 4 vCPUs (AMD EPYC).", "Together these used 29 vCPU-minutes."]}}